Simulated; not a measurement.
{"formula": "CaBi2HfO6", "space_group": "R3", "property": "point defect", "of": {"defect": "Hf on Bi's site", "site": ["Bi", "3a", 0, 0, 0.2172]}, "method": {"name": "HSE06 supercell at one k-point, with the atoms held where r²SCAN left them after a search in PBEsol, and corrected for its size", "program": "VASP 6.6.1, with our DFT code for the band gap and the permittivities, and pydefect 0.10.1 for the correction"}, "notes": ["Charges from +1 to −1 were calculated, in a supercell of 60 atoms whose images lie 10.3 Å apart. There, at one mean-value k-point, away from Γ, VASP relaxed twelve defect structures with PBEsol, and then, with r²SCAN, the best at each charge that the defect held. A relaxation stops, often at its first step in the second functional, once it is predicted to gain under 4 meV more in the first or 8 meV in the second, and that gain is counted. One that runs out of steps may have up to 50 meV left. The size correction (after Kumagai and Oba) uses a static permittivity of 24 to 36 by axis. Of two sites it is on the one that is lowest at a charge of +1, by 0.43 eV in PBEsol. Its other charges were started only there, and on another site its levels may differ.", "Each charge's spin was chosen at a k-point that splits degenerate levels, and in PBEsol unless another came close there, so a higher one may be the true one. Only the nearest neighbours are listed, so longer bonds may be left out.", "In such a compound of Bi, HSE06's gap may be too wide as well as too narrow, and the levels' depths err with it.", "The remaining notes are on the crystal's structure and ground state.", "With spin–orbit coupling a gap in r²SCAN is usually too narrow, so it needn't be nearer the real one than the gap without."], "caution": "Some of these results are doubtful; see the notes after them.", "structure": {"cell": {"a": 5.913, "c": 14.847}, "sites": [["Ca", "3a", 0, 0, 0], ["Bi", "3a", 0, 0, 0.2172], ["Bi", "3a", 0, 0, 0.7148], ["Hf", "3a", 0, 0, 0.5053], ["O", "9b", 0.0123, 0.4195, 0.78], ["O", "9b", 0.0284, 0.7519, 0.6079]], "relaxed_in": "r²SCAN", "starting_structure": "a calculated one from the Alexandria database"}, "values": {"host_band_gap_eV": 4.29, "stable_charges": null, "transition_levels": [{"charges": "+1/-1", "above_valence_band_eV": null, "below_conduction_band_eV": null}]}, "ground_state": {"method": "r²SCAN", "program": "our DFT code", "energy_above_hull_meV_per_atom": 54, "magnetic_order": "none"}, "notes_on_the_results": {"notes": ["VASP then ran HSE06 on three of the defect's structures and on the perfect cell, with the atoms held. Those are the states that were stable in r²SCAN or might become so, with any other spin that lay lowest in PBEsol but that neither of the two could hold, and the hybrid hasn't tested any other charge. The valence-band top is the perfect cell's highest level, moved by r²SCAN's step from its k-point to the true top, and the gap of 4.3 eV is HSE06's by our DFT code. These values leave out spin–orbit coupling, which narrows the ground state's gap by 0.59 eV.", "The study in r²SCAN has these doubts. At a charge of −1, but for the move of the conduction-band bottom to HSE06's, electrons are bound hardly more deeply than in the perfect crystal, if at all, and may lie on the host. So that charge isn't counted. Whether a charge more negative than +1 is stable isn't known, since that turns on an energy that this method can't give. The hybrid ran only on its structures, so a level beside a charge of −1 isn't settled here either.", "As the Fermi level rises through the gap, the defect's charge seems to go from +1 to −1. (+1/−1) isn't settled, and came out 3.29 eV above the valence-band top and 0.99 eV below the conduction-band bottom. It takes more than one electron at once (negative U), and there the charge 0 lies 0.24 eV higher.", "Counting from the valence-band top, the study from r²SCAN's energies, in the same gap, has (+1/−1) at 3.27 eV. Not all of that study's levels are settled.", "At a charge of +1, it has 6 O at 2.09 to 2.18 Å, where Bi had 6 O at 2.31 to 2.48 Å. At a charge of −1, it has 6 O at 2.07 to 2.19 Å, where Bi had 6 O at 2.31 to 2.48 Å, and one Bi atom has moved 0.8 Å off its site.", "At a charge of −1 at least one starting structure didn't settle, or rearranged the whole cell, and is left out. Where Hf has a partly filled d or f shell, its levels are less sure, since its structures and spins come from semilocal functionals, and a hybrid too can misplace such a shell.", "The remaining notes are on the crystal's structure and ground state.", "Without spin–orbit coupling, a wide gap in r²SCAN of an oxide of Bi is typically within about 10% of the measured edge of absorption."], "on_the_method": {"known_error": "This sort of defect wasn't checked systematically, but donors' levels deeper than 0.1 eV were 0.3 eV from measured ones on average, and anion vacancies' 0.5 eV."}}, "run_times": {"this_property": ["Our DFT code, r²SCAN single point (10 atoms, 4×4×4 k-mesh): 7 s on 4 vCPUs (AMD EPYC).", "Our DFT code, HSE06 single point with band energies (10 atoms, 50 k-points, bands at 2 k-points): 36 s on 16 vCPUs (AMD EPYC).", "Our DFT code, r²SCAN single point with band energies (10 atoms, 5×5×5 k-mesh, bands at 4 k-points): 10 s on 4 vCPUs (AMD EPYC).", "Our DFT code, r²SCAN DFPT Γ-point phonons, permittivity and Born charges with their ground state (10 atoms, 4×4×4 k-mesh, further k-points of its own for the field's response): 26 s on 16 vCPUs (AMD EPYC).", "pydefect, finite-size charge corrections, 13 runs: 2 to 3 s each on 4 vCPUs (AMD EPYC), summing to 33 s.", "Its runs, timed or not, include those on the perfect crystal, and the semilocal search for the defect's structures."]}}